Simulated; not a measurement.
{"formula": "BaGeSe3", "space_group": "Cmce", "property": "orbital make-up of the electronic states", "method": {"name": "r²SCAN+rVV10, with Löwdin's projections of the states", "program": "our DFT code", "known_error": "In our tests on 61 crystals, our DFT code and VASP agreed within 0.05 eV on a centre and 1 point on a share nine times in ten, but another choice of orbitals often changes a share by 10 to 60% of itself, and typically moves a centre by 0.1 eV, or by 0.3 for an early metal's d and 0.7 for a metal's p."}, "notes": ["Our DFT code projects the states on free atoms' orbitals, made orthogonal by Löwdin's method, and our own script averages over energy, so counts and shares are approximate.", "A shell's centre is the mean energy of the middle 80% of its filled states, over all its element's atoms, and its marks are the means around their 10% and 90% points. Its count includes its share of the bonds, so a formally empty shell has one too.", "Energies are from the valence-band top, and states are counted down to −17 eV. A shell may have gaps between its marks, so its centre is a mean and needn't be a level. Weight in a distant band can pull a mark far out, and the centre too.", "The shares of the highest filled and the lowest empty state are means over any states that are degenerate with them. Those within 0.3 eV can differ, since a flatter band nearby can outweigh that state.", "The rest of the states lies in shells that aren't named, such as most elements' outer s, or in no orbital, as between the atoms. Most metals' empty p shells aren't projected on, so their neighbours' counts and shares take in part of that weight.", "The empty d shell of Ba is projected on for the shares, and not for the counts.", "The d shell of Ba is wide enough to take in part of the neighbours' states, so its weight in the filled states can be too high.", "These states are calculated without spin–orbit coupling, which would split Ba 5p and Se 4p.", "The remaining notes are on the crystal's structure and ground state.", "The gap in r²SCAN+rVV10 is typically 20 to 30% too narrow, by our tests."], "values": {"filled_shells": {"Ba 5p": {"electrons_per_atom": 6.0, "centre_eV": -12.68, "lower_mark_eV": -13.3, "upper_mark_eV": -12.1}, "Ge 4s": {"electrons_per_atom": 1.3, "centre_eV": -9.34, "lower_mark_eV": -14.4, "upper_mark_eV": -5.8}, "Ge 4p": {"electrons_per_atom": 2.2, "centre_eV": null, "lower_mark_eV": null, "upper_mark_eV": -2.0}, "Se 4p": {"electrons_per_atom": 4.7, "centre_eV": -1.99, "lower_mark_eV": -5.1, "upper_mark_eV": -0.6}}, "shares_within_0.3_eV_of_the_valence_band_top_percent": {"Se 4p": 92, "Ba 5d": 4, "Ge 4p": 1, "the rest": 2}, "shares_within_0.3_eV_of_the_conduction_band_bottom_percent": {"Se 4p": 35, "Ge 4s": 29, "Ba 5d": 12, "Ge 4p": 11, "the rest": 14}, "shares_of_the_highest_filled_state_percent": {"Se 4p": 95, "Ge 4p": 2, "Ba 5d": 1, "the rest": 3}, "shares_of_the_lowest_empty_state_percent": {"Se 4p": 30, "Ge 4s": 30, "Ba 5d": 13, "Ge 4p": 11, "the rest": 16}}, "structure": {"cell": {"a": 14.535, "b": 12.533, "c": 6.343}, "sites": [["Ba", "8e", 0.25, 0.118, 0.25], ["Ge", "8f", 0, 0.0879, 0.6705], ["Se", "8f", 0, 0.1037, 0.2918], ["Se", "16g", 0.1475, 0.1366, 0.7753]], "relaxed_in": "r²SCAN+rVV10", "starting_structure": "a calculated one from the Alexandria database"}, "ground_state": {"method": "r²SCAN+rVV10", "program": "our DFT code", "energy_above_hull_meV_per_atom": 45, "magnetic_order": "none"}, "notes_on_the_results": {"notes": ["Part of Ge 4p lies far down, among the s bands, which pull its lower mark down to −12.9 eV, and can pull its centre too, which comes out at −5.56 eV, so neither is given as a value.", "The highest energy at which Ba 5p holds most of the states is −12.33 eV, with no empty range between that and the next filled states.", "The remaining notes are on the crystal's structure and ground state.", "The crystal lies 45 meV per atom above another structure of this formula, one built by analogy with a form of BaGeS₃, in space group P2_1/c."]}, "run_times": {"this_property": ["Our DFT code, r²SCAN+rVV10 single point with density of states, 2 runs (20 atoms, 36 k-points, 324-point k-mesh for the density of states): 48 to 49 s each on 16 vCPUs (AMD EPYC).", "Of these, the runs added for the analysis of the shells (methods run: r²SCAN+rVV10) used 13 vCPU-minutes.", "Of these, the runs added for the analysis of the band edges (methods run: r²SCAN+rVV10) used 13 vCPU-minutes.", "A calculation may also rest on runs that weren't added for it."]}}